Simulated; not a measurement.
{"formula": "In2SnS", "space_group": "I-42d", "property": "electronic permittivity and Born charges", "method": {"name": "HSE06 perturbation theory, with the ions held, on the structure from r²SCAN+rVV10", "program": "dft", "known_error": "In our tests of HSE06 on 19 crystals without moments, the electronic permittivity was typically 2% from the measured one, and at worst 35% too low."}, "notes": ["HSE06, or a U, can also open a gap in a crystal that is really a metal, and an insulator's response then doesn't apply to it.", "The structure's stability wasn't tested in HSE06.", "The remaining notes are on the crystal's structure and ground state.", "The ground state's two gaps alone don't show whether spin–orbit coupling has inverted the bands."], "caution": "Some of these results are doubtful; see the notes after them.", "structure": {"cell": {"a": 6.196, "c": 12.726}, "sites": [["In", "8d", 0.2672, 0.25, 0.125], ["Sn", "4a", 0, 0, 0], ["S", "4b", 0, 0, 0.5]], "relaxed_in": "r²SCAN+rVV10", "starting_structure": "a calculated one from the Alexandria database"}, "values": {"electronic_permittivity": null, "refractive_index": null, "principal_refractive_indices": null, "birefringence": null, "reflectance_below_the_gap": null, "electronic_polarisability_Å3_per_formula_unit": null, "electronic_permittivity_tensor": null, "born_charges_e": null}, "ground_state": {"method": "r²SCAN+rVV10", "program": "dft", "energy_above_hull_meV_per_atom": 80, "magnetic_order": "none"}, "notes_on_the_results": {"notes": ["The numbers that follow are only as calculated, and are too unsure to count as results. The response to a field didn't converge with the k-points of our usual mesh, and no finer one was run.", "Electronic permittivity ε∞, with the ions held: 10.87 in the plane of a and b and 14.00 along c, with a mean of 11.91. Well below the gap and above the vibrations, the mean gives a refractive index of 3.451, and the birefringence is 0.445, with the higher index for a field along c.", "Born charges in e, as means over directions: In +2.37, Sn −0.56 (principal values −0.78, −0.78 and −0.13), S −4.19 (principal values −4.68, −3.94 and −3.94).", "The crystal has no gap in r²SCAN+rVV10, and a separate run found one of 0.26 eV in HSE06. Band gap in HSE06, with spin–orbit coupling: 0.21 eV, against 0.26 eV without it. With it the least direct gap is 0.25 eV.", "Where the gap without exact exchange is narrow or closed, as it is here, HSE06's electronic permittivity can be far off.", "The remaining notes are on the crystal's structure and ground state.", "The ground state's bands, in r²SCAN+rVV10, touch or overlap only slightly, and that functional can close a real gap."]}, "run_times": {"this_property": ["HSE06 single point (8 atoms, 32 k-points): 19 s on 16 vCPUs (AMD EPYC).", "HSE06 DFPT permittivity and Born charges with their ground state (8 atoms, 32 k-points): 12 min on 16 vCPUs (AMD EPYC).", "Together these used 3.3 vCPU-hours."]}}